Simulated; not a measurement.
{"formula": "Ba3BiRuIrO9", "space_group": "Cc", "property": "orbital make-up of the electronic states", "method": {"name": "r²SCAN, with Löwdin's projections of the states", "program": "our DFT code", "known_error": "In our tests on 61 crystals, our DFT code and VASP agreed within 0.05 eV on a centre and 1 point on a share nine times in ten, but another choice of orbitals often changes a share by 10 to 60% of itself, and typically moves a centre by 0.1 eV, or by 0.3 for an early metal's d and 0.7 for a metal's p."}, "notes": ["Our DFT code projects the states on free atoms' orbitals, made orthogonal by Löwdin's method, and our own script averages over energy, so counts and shares are approximate.", "A shell's centre is the mean energy of the middle 80% of its filled states, over all its element's atoms, and its marks are the means around their 10% and 90% points. Its count includes its share of the bonds, so a formally empty shell has one too.", "What a shell has below the lowest energy that is counted, as in the 2s bands of N, O and F, is left out, so its count can be short.", "Energies are from the valence-band top, and states are counted down to −12 eV, or −17 for Ba 5p and Bi 6s. A shell may have gaps between its marks, so its centre is a mean and needn't be a level. Weight in a distant band can pull a mark far out, and the centre too.", "The shares of the highest filled and the lowest empty state are means over any states that are degenerate with them. Those within 0.3 eV can differ, since a flatter band nearby can outweigh that state.", "The rest of the states lies in shells that aren't named, such as most elements' outer s, or in no orbital, as between the atoms. Most metals' empty p shells aren't projected on, so their neighbours' counts and shares take in part of that weight.", "The empty d shell of Ba is projected on for the shares, and not for the counts.", "The d shell of Ba is wide enough to take in part of the neighbours' states, so its weight in the filled states can be too high.", "These states are calculated without spin–orbit coupling, which would split Ba 5p, Bi 6p and Ir 5d.", "The remaining notes are on the crystal's structure and ground state.", "The magnetic orders were compared without spin–orbit coupling, which is strong on Ru, and can change which is lowest.", "r²SCAN can choose the wrong magnetic order, or give one to a crystal that really has none."], "caution": "The crystal's structure or ground state is in some doubt; see the notes after the results.", "values": {"filled_shells": {"Ba 5p": {"electrons_per_atom": 5.9, "centre_eV": -12.21, "lower_mark_eV": -12.4, "upper_mark_eV": -11.4}, "Bi 6s": {"electrons_per_atom": 1.7, "centre_eV": -8.58, "lower_mark_eV": -10.7, "upper_mark_eV": -1.2}, "Bi 6p": {"electrons_per_atom": 1.2, "centre_eV": -5.35, "lower_mark_eV": -6.8, "upper_mark_eV": -2.4}, "Ru 4d": {"electrons_per_atom": 5.6, "centre_eV": -4.81, "lower_mark_eV": -6.9, "upper_mark_eV": -1.1}, "Ir 5d": {"electrons_per_atom": 6.6, "centre_eV": -3.62, "lower_mark_eV": -6.7, "upper_mark_eV": -0.2}, "O 2p": {"electrons_per_atom": 5.0, "centre_eV": -3.54, "lower_mark_eV": -6.3, "upper_mark_eV": -1.5}}, "shares_within_0.3_eV_of_the_valence_band_top_percent": {"Ir 5d": 50, "O 2p": 40, "Ru 4d": 4, "Ba 5d": 3, "Bi 6p": 1, "the rest": 2}, "shares_within_0.3_eV_of_the_conduction_band_bottom_percent": {"Ru 4d": 44, "O 2p": 32, "Ir 5d": 18, "Ba 5d": 3, "Bi 6p": 1, "the rest": 3}, "shares_of_the_highest_filled_state_percent": {"Ir 5d": 50, "O 2p": 41, "Ru 4d": 4, "Ba 5d": 2, "the rest": 2}, "shares_of_the_lowest_empty_state_percent": {"Ru 4d": 33, "Ir 5d": 32, "O 2p": 27, "Ba 5d": 4, "Bi 6p": 1, "the rest": 3}}, "structure": {"cell": {"a": 5.957, "b": 10.276, "c": 14.764, "beta": 91.84}, "sites": [["Ba", "4a", 0, 0.0054, 0], ["Ba", "4a", 0.0025, 0.3323, 0.3447], ["Ba", "4a", 0.4892, 0.1651, 0.1525], ["Bi", "4a", 0.4943, 0.4992, 0.2481], ["Ru", "4a", 0.0117, 0.3349, 0.9165], ["Ir", "4a", 0.4823, 0.1657, 0.5851], ["O", "4a", 0.0329, 0.1764, 0.8482], ["O", "4a", 0.1915, 0.4062, 0.1798], ["O", "4a", 0.2254, 0.0921, 0.6513], ["O", "4a", 0.2325, 0.2607, 0.0105], ["O", "4a", 0.2635, 0.2401, 0.4894], ["O", "4a", 0.2613, 0.4087, 0.8544], ["O", "4a", 0.3032, 0.0908, 0.3295], ["O", "4a", 0.4608, 0.3273, 0.6594], ["O", "4a", 0.4993, 0.0081, 0.4999]], "relaxed_in": "r²SCAN", "starting_structure": "a calculated one from the Materials Project"}, "ground_state": {"method": "r²SCAN", "program": "our DFT code", "energy_above_hull_meV_per_atom": 11, "magnetic_order": "antiferromagnetic"}, "notes_on_the_results": {"notes": ["The highest energy at which Ba 5p holds most of the states is −11.93 eV, and the next band begins 1.20 eV above that.", "The remaining notes are on the crystal's structure and ground state.", "The ground state's band edges weren't searched for again with spin–orbit coupling, so its gap with that may be too wide.", "Without a U, the gap in r²SCAN of a compound with moments on an open d shell can be several times too narrow."]}, "run_times": {"this_property": ["Our DFT code, r²SCAN single point with density of states, 2 runs (60 atoms, 45 k-points, 240-point k-mesh for the density of states, spin-polarised): 38 to 39 min each on 16 vCPUs (AMD EPYC).", "Of these, the runs added for the analysis of the shells (methods run: r²SCAN) used 10 vCPU-hours.", "Of these, the runs added for the analysis of the band edges (methods run: r²SCAN) used 10 vCPU-hours.", "A calculation may also rest on runs that weren't added for it."]}}